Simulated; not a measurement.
{"material": "amorphous Al₀.₇Ga₀.₃O₁.₅ on Si", "family": "amorphous insulators on silicon, germanium and other cubic channels", "design": {"channel": "Si", "host": "Al", "guest": "Ga", "share": 0.3, "nitrogen": 0}, "what": "one periodic stack of amorphous Al₀.₇Ga₀.₃O₁.₅ and Si(001), with two interfaces", "formula": "Al38Ga16O97Si88", "method": "A stack is periodic, with two abrupt interfaces on Si(001), and has no native oxide, interlayer, hydrogen or fixed charge. The insulator has just enough extra anions to take the electrons of the faces' cut bonds. The insulator was melted and quenched between the faces by the learned potential PET-MAD, with every mass set to 25 u, under restraints that keep the channel whole, its back bonds free of anions, the anions apart and the film unpolarised. Then r²SCAN relaxed it for up to about eight steps at one k-point, with the channel's inner planes held, and lined up the two sides by the potentials at their atoms. The insulator's edges are medians over 6 cells of the glass alone, which PET-MAD quenched and r²SCAN relaxed. They are from PBE0 with 1/ε∞ of exact exchange, in one snapshot of PET-MAD's zero-point and 300 K vibrations. The channel's edges are HSE06's at r²SCAN's lattice, with the valence edge raised as spin–orbit coupling raises r²SCAN's. The code is our DFT code, but for the channel's lattice and spin–orbit shift and the glass's ε∞, which are VASP's.", "check_against_measurements": {"summary": "This method failed its check, against internal photoemission from one group on 12 channels and photoemission from seven groups on silicon. Between channels, a change in the insulator's conduction edge over the channel's valence edge was 0.68 eV off (root mean square), where 0.5 was allowed and predicting no change gives 0.70. A change of insulator was 0.69 eV off for electrons, against 0.64, and 0.87 for holes, against 0.92. Without silica, both were about twice as far off as predicting no change. Against internal photoemission, the conduction edges of insulators other than silica lay 0.5 eV too low on silicon, on average, and 0.5 eV too high on germanium. Barriers for holes were 0.7 eV too high on average, and Al₂O₃'s and HfO₂'s on silicon 0.9 to 2.3 eV too high. Nine of the alloy channels weren't compared, SiGe among them. The channel's gap, which the barrier for electrons subtracts, is unchecked, as are the density, the permittivity and the bonds.", "properties": {}}, "caveats": ["The potential feels no long-range field, and it sets where the ions near the interface end up, and so the interface's dipole. Melting eight pairs again in r²SCAN moved their mean barriers by up to 0.7 eV, and the standard errors leave that out.", "A stack has a gap if r²SCAN gives it over 0.3 eV at its one k-point. The others are averaged in, and the mean is unsound if they are the majority.", "By our own rule, a cell is partly crystallised if its cations' strongest Bragg peak is over half a perfect crystal's. Glassy ones have 0.15 to 0.4 of it, and some lie between.", "The hybrid's gaps of these glasses can miss those of real films by about 2 eV either way. Silica's is 9.9 eV against a measured 8.9 (Afanas'ev and Stesmans, 2000)."], "why_null": "On silicon, melts by this potential put the conduction edges of Al₂O₃, AlN and ZrO₂ 0.9 to 1.7 eV below those from internal photoemission, so such melts' barriers are left null where the cations are mostly Al or mostly Zr.", "against_photoemission": "This very pair wasn't compared. In the check's Al₂O₃ on Si, the insulator's conduction edge over the channel's valence edge is 1.37 eV below the median of 4 series of measurements (whose values span 0.6 eV), and the barrier for holes is 1.87 eV above the median of 6 series of measurements (whose values span 1.0 eV). This design may miss by another amount.", "this_stack": {"electron_barrier_ev": null, "hole_barrier_ev": null, "r2scan_gap_at_one_k_point_ev": 0.061}, "mean_of_all_stacks": {"electron_barrier_ev": null, "hole_barrier_ev": null, "percent_with_a_gap": 20.0}, "partly_crystallised": false, "strongest_bragg_peak_of_the_cations": 0.188, "mean_atom_of_the_channel_faces": {"bonds_to_insulator_anions": 2.062, "bonds_to_insulator_cations": 0.0, "bonds_along_the_face": 0.0, "share_with_under_four_bonds": 0.0}, "largest_force_left_ev_angstrom": 0.044, "quench_ps": 14.1, "structure_from_learned_potential": {"lattice_angstrom": [[10.88, 0.0, 0.0], [0.0, 10.88, 0.0], [0.0, 0.0, 31.366]], "sites_fractional": [["Si", 0.0018, 0.9565, 0.438], ["Si", 0.285, 0.2764, 0.4357], ["Si", 0.9707, 0.4681, 0.4317], ["Si", 0.2719, 0.7673, 0.4306], ["Si", 0.5388, 0.0312, 0.4313], ["Si", 0.7578, 0.2546, 0.4372], ["Si", 0.487, 0.49, 0.4367], ["Si", 0.7836, 0.7561, 0.435], ["Si", 0.1306, 0.3723, 0.3933], ["Si", 0.3835, 0.1296, 0.391], ["Si", 0.1348, 0.8738, 0.3864], ["Si", 0.3809, 0.624, 0.3903], ["Si", 0.6302, 0.3783, 0.3931], ["Si", 0.887, 0.1186, 0.3979], ["Si", 0.6338, 0.8702, 0.3939], ["Si", 0.8781, 0.6174, 0.3878], ["Si", 0.0033, 0.2457, 0.35], ["Si", 0.2551, 0.0071, 0.3467], ["Si", 0.0027, 0.7492, 0.3461], ["Si", 0.2494, 0.5011, 0.3481], ["Si", 0.5053, 0.2551, 0.3474], ["Si", 0.7575, 0.0007, 0.3499], ["Si", 0.5045, 0.7516, 0.3482], ["Si", 0.7465, 0.5, 0.3463], ["Si", 0.125, 0.125, 0.3035], ["Si", 0.375, 0.375, 0.3035], ["Si", 0.125, 0.625, 0.3035], ["Si", 0.375, 0.875, 0.3035], ["Si", 0.625, 0.125, 0.3035], ["Si", 0.875, 0.375, 0.3035], ["Si", 0.625, 0.625, 0.3035], ["Si", 0.875, 0.875, 0.3035], ["Si", 0.0, 0.0, 0.2601], ["Si", 0.25, 0.25, 0.2601], ["Si", 0.0, 0.5, 0.2601], ["Si", 0.25, 0.75, 0.2601], ["Si", 0.5, 0.0, 0.2601], ["Si", 0.75, 0.25, 0.2601], ["Si", 0.5, 0.5, 0.2601], ["Si", 0.75, 0.75, 0.2601], ["Si", 0.125, 0.375, 0.2168], ["Si", 0.375, 0.125, 0.2168], ["Si", 0.125, 0.875, 0.2168], ["Si", 0.375, 0.625, 0.2168], ["Si", 0.625, 0.375, 0.2168], ["Si", 0.875, 0.125, 0.2168], ["Si", 0.625, 0.875, 0.2168], ["Si", 0.875, 0.625, 0.2168], ["Si", 0.0, 0.25, 0.1734], ["Si", 0.25, 0.0, 0.1734], ["Si", 0.0, 0.75, 0.1734], ["Si", 0.25, 0.5, 0.1734], ["Si", 0.5, 0.25, 0.1734], ["Si", 0.75, 0.0, 0.1734], ["Si", 0.5, 0.75, 0.1734], ["Si", 0.75, 0.5, 0.1734], ["Si", 0.125, 0.125, 0.1301], ["Si", 0.375, 0.375, 0.1301], ["Si", 0.125, 0.625, 0.1301], ["Si", 0.375, 0.875, 0.1301], ["Si", 0.625, 0.125, 0.1301], ["Si", 0.875, 0.375, 0.1301], ["Si", 0.625, 0.625, 0.1301], ["Si", 0.875, 0.875, 0.1301], ["Si", 0.9906, 0.0112, 0.087], ["Si", 0.2553, 0.2458, 0.0855], ["Si", 0.9991, 0.4991, 0.0863], ["Si", 0.2487, 0.7534, 0.0858], ["Si", 0.4964, 0.0038, 0.0843], ["Si", 0.7477, 0.2512, 0.0848], ["Si", 0.4923, 0.5073, 0.0855], ["Si", 0.7504, 0.7486, 0.0881], ["Si", 0.1234, 0.3693, 0.0447], ["Si", 0.3779, 0.1277, 0.0358], ["Si", 0.1221, 0.8886, 0.0477], ["Si", 0.3704, 0.6358, 0.0383], ["Si", 0.6175, 0.3775, 0.044], ["Si", 0.8692, 0.131, 0.0378], ["Si", 0.6249, 0.8717, 0.0455], ["Si", 0.8735, 0.6251, 0.0436], ["Si", 0.0237, 0.2347, 0.9956], ["Si", 0.2218, 0.017, 0.9979], ["Si", 0.9804, 0.782, 0.0068], ["Si", 0.2584, 0.4801, 0.0015], ["Si", 0.4817, 0.2878, 0.9927], ["Si", 0.7605, 0.9725, 0.9993], ["Si", 0.5283, 0.7384, 0.9961], ["Si", 0.7236, 0.5188, 0.0023], ["O", 0.5239, 0.0085, 0.4839], ["O", 0.531, 0.2976, 0.9431], ["O", 0.6787, 0.2722, 0.6603], ["Al", 0.2695, 0.0061, 0.8168], ["Al", 0.4568, 0.0292, 0.5979], ["O", 0.2715, 0.3103, 0.7829], ["Ga", 0.0946, 0.6141, 0.9345], ["O", 0.512, 0.4211, 0.7883], ["O", 0.9431, 0.5656, 0.9095], ["O", 0.7775, 0.0625, 0.6567], ["Al", 0.2341, 0.3721, 0.6661], ["Ga", 0.894, 0.3557, 0.7711], ["Al", 0.9091, 0.7578, 0.8032], ["O", 0.5223, 0.7968, 0.5291], ["Ga", 0.7987, 0.3341, 0.5398], ["O", 0.8152, 0.6639, 0.8324], ["Al", 0.5345, 0.5487, 0.7515], ["O", 0.8797, 0.7312, 0.7473], ["O", 0.145, 0.0854, 0.7909], ["O", 0.1934, 0.6917, 0.8932], ["O", 0.0622, 0.1187, 0.6377], ["O", 0.1682, 0.1593, 0.5655], ["O", 0.3719, 0.1162, 0.8358], ["O", 0.7783, 0.5168, 0.6438], ["Ga", 0.332, 0.6303, 0.8693], ["O", 0.6637, 0.1096, 0.5653], ["O", 0.8569, 0.3296, 0.7126], ["O", 0.5909, 0.707, 0.7637], ["O", 0.0642, 0.7137, 0.8162], ["O", 0.8713, 0.3622, 0.4449], ["O", 0.3989, 0.4443, 0.5929], ["O", 0.6937, 0.991, 0.9541], ["O", 0.0779, 0.8907, 0.7399], ["O", 0.0754, 0.9499, 0.4832], ["O", 0.3823, 0.5833, 0.7449], ["O", 0.8718, 0.874, 0.9903], ["Al", 0.6116, 0.6672, 0.5111], ["O", 0.3794, 0.301, 0.6846], ["Al", 0.2625, 0.8044, 0.5924], ["O", 0.5122, 0.8054, 0.9506], ["O", 0.2996, 0.1497, 0.9182], ["O", 0.2658, 0.5433, 0.8223], ["Ga", 0.4879, 0.8137, 0.7968], ["O", 0.6877, 0.9357, 0.7248], ["O", 0.3837, 0.3578, 0.8646], ["O", 0.4733, 0.1913, 0.6107], ["O", 0.6387, 0.4863, 0.7171], ["Al", 0.8087, 0.1636, 0.7054], ["Al", 0.0588, 0.2449, 0.5988], ["O", 0.1356, 0.2643, 0.8556], ["Al", 0.5568, 0.0572, 0.8477], ["O", 0.3685, 0.3856, 0.9894], ["O", 0.8948, 0.2516, 0.5837], ["O", 0.2236, 0.9321, 0.865], ["O", 0.6268, 0.4651, 0.8766], ["Al", 0.2759, 0.6329, 0.7088], ["Al", 0.1197, 0.27, 0.7985], ["O", 0.8436, 0.4979, 0.5417], ["Al", 0.3282, 0.9954, 0.9112], ["O", 0.1569, 0.2926, 0.7092], ["Ga", 0.3243, 0.2214, 0.7346], ["O", 0.541, 0.5589, 0.4794], ["Al", 0.5833, 0.052, 0.7448], ["Al", 0.909, 0.6202, 0.5102], ["O", 0.9583, 0.2197, 0.802], ["O", 0.6947, 0.7298, 0.9029], ["Al", 0.0282, 0.7242, 0.5912], ["Al", 0.0275, 0.7461, 0.7189], ["O", 0.278, 0.7844, 0.6916], ["O", 0.3159, 0.9559, 0.6166], ["O", 0.1955, 0.5022, 0.9549], ["Al", 0.6068, 0.2794, 0.7806], ["Ga", 0.0979, 0.1405, 0.6942], ["Al", 0.005, 0.0155, 0.7711], ["Al", 0.4065, 0.8998, 0.5078], ["Ga", 0.7179, 0.7728, 0.7319], ["O", 0.3986, 0.7108, 0.6049], ["O", 0.0113, 0.7285, 0.5331], ["O", 0.2371, 0.2088, 0.4788], ["O", 0.4754, 0.709, 0.8448], ["Al", 0.6559, 0.9431, 0.6658], ["O", 0.3677, 0.8612, 0.4545], ["O", 0.9909, 0.7221, 0.666], ["Al", 0.8906, 0.4137, 0.9277], ["Al", 0.8459, 0.6868, 0.8862], ["O", 0.8585, 0.3337, 0.878], ["O", 0.6212, 0.6207, 0.9874], ["O", 0.8865, 0.8593, 0.4459], ["Al", 0.7364, 0.4122, 0.6839], ["Ga", 0.8366, 0.6807, 0.6513], ["O", 0.5691, 0.9094, 0.6144], ["O", 0.1786, 0.6544, 0.5956], ["Al", 0.7508, 0.538, 0.5872], ["O", 0.0541, 0.7443, 0.9645], ["O", 0.9544, 0.1001, 0.7244], ["Ga", 0.5141, 0.2131, 0.6673], ["O", 0.3837, 0.3851, 0.4491], ["Al", 0.6152, 0.8962, 0.9175], ["O", 0.9084, 0.9268, 0.8064], ["Al", 0.4898, 0.4054, 0.9052], ["Ga", 0.3093, 0.1754, 0.5286], ["Al", 0.5816, 0.6293, 0.8837], ["O", 0.1174, 0.1211, 0.9847], ["O", 0.0444, 0.4308, 0.7878], ["O", 0.1318, 0.6305, 0.7387], ["O", 0.7361, 0.2511, 0.4947], ["O", 0.4665, 0.2594, 0.5279], ["Ga", 0.5977, 0.148, 0.5112], ["O", 0.1809, 0.7099, 0.4657], ["Ga", 0.7527, 0.1697, 0.6096], ["Al", 0.502, 0.3339, 0.577], ["O", 0.4437, 0.5646, 0.9078], ["Al", 0.1304, 0.8097, 0.5052], ["O", 0.6972, 0.9684, 0.8683], ["O", 0.4824, 0.9721, 0.8912], ["O", 0.2678, 0.8366, 0.5358], ["O", 0.7696, 0.453, 0.9591], ["Al", 0.9747, 0.2226, 0.8622], ["O", 0.6344, 0.1467, 0.4413], ["O", 0.7022, 0.1698, 0.748], ["O", 0.2741, 0.5301, 0.6653], ["O", 0.6366, 0.6419, 0.5688], ["O", 0.5353, 0.0527, 0.6866], ["O", 0.3961, 0.0334, 0.5451], ["O", 0.4822, 0.1857, 0.7554], ["O", 0.5555, 0.9721, 0.7963], ["O", 0.9454, 0.0807, 0.8795], ["Al", 0.3645, 0.4149, 0.8109], ["O", 0.7089, 0.7741, 0.6711], ["O", 0.3291, 0.8873, 0.7817], ["O", 0.1386, 0.361, 0.6222], ["O", 0.6191, 0.2158, 0.8366], ["Al", 0.8574, 0.9638, 0.8622], ["O", 0.7446, 0.3782, 0.7963], ["O", 0.9872, 0.3085, 0.952], ["Al", 0.3124, 0.5675, 0.6106], ["Al", 0.7154, 0.3489, 0.8512], ["O", 0.9383, 0.8255, 0.8828], ["O", 0.2506, 0.0712, 0.7119], ["Ga", 0.1651, 0.0236, 0.6028], ["O", 0.9975, 0.5408, 0.475], ["O", 0.87, 0.6764, 0.5945], ["Al", 0.2916, 0.2233, 0.8715], ["Ga", 0.1038, 0.8127, 0.8668], ["O", 0.1011, 0.8705, 0.5977], ["O", 0.2712, 0.935, 0.9584], ["Al", 0.5389, 0.7663, 0.5856], ["Al", 0.1264, 0.5749, 0.7923], ["O", 0.6636, 0.3832, 0.5766], ["Ga", 0.2501, 0.9062, 0.7279], ["O", 0.763, 0.6914, 0.4862]]}, "structure_after_r2scan": {"lattice_angstrom": [[10.88, 0.0, 0.0], [0.0, 10.88, 0.0], [0.0, 0.0, 31.366]], "sites_fractional": [["Si", 0.9999, 0.9565, 0.4376], ["Si", 0.2848, 0.2763, 0.4353], ["Si", 0.9694, 0.4671, 0.4315], ["Si", 0.2686, 0.7663, 0.4298], ["Si", 0.5383, 0.0306, 0.4311], ["Si", 0.7579, 0.2541, 0.4372], ["Si", 0.4863, 0.4892, 0.4359], ["Si", 0.7829, 0.7566, 0.4345], ["Si", 0.1299, 0.3719, 0.3935], ["Si", 0.3823, 0.1284, 0.3913], ["Si", 0.1326, 0.8743, 0.3861], ["Si", 0.3796, 0.6235, 0.3903], ["Si", 0.6298, 0.3779, 0.3931], ["Si", 0.8867, 0.1174, 0.398], ["Si", 0.6323, 0.8694, 0.3939], ["Si", 0.8774, 0.6167, 0.3878], ["Si", 0.0025, 0.2455, 0.3498], ["Si", 0.2544, 0.0066, 0.3465], ["Si", 0.0018, 0.7487, 0.346], ["Si", 0.2489, 0.5002, 0.3479], ["Si", 0.5048, 0.2546, 0.3475], ["Si", 0.7576, 0.9998, 0.35], ["Si", 0.5033, 0.7509, 0.348], ["Si", 0.7459, 0.4994, 0.3462], ["Si", 0.125, 0.125, 0.3035], ["Si", 0.375, 0.375, 0.3035], ["Si", 0.125, 0.625, 0.3035], ["Si", 0.375, 0.875, 0.3035], ["Si", 0.625, 0.125, 0.3035], ["Si", 0.875, 0.375, 0.3035], ["Si", 0.625, 0.625, 0.3035], ["Si", 0.875, 0.875, 0.3035], ["Si", 0.0, 0.0, 0.2601], ["Si", 0.25, 0.25, 0.2601], ["Si", 0.0, 0.5, 0.2601], ["Si", 0.25, 0.75, 0.2601], ["Si", 0.5, 0.0, 0.2601], ["Si", 0.75, 0.25, 0.2601], ["Si", 0.5, 0.5, 0.2601], ["Si", 0.75, 0.75, 0.2601], ["Si", 0.125, 0.375, 0.2168], ["Si", 0.375, 0.125, 0.2168], ["Si", 0.125, 0.875, 0.2168], ["Si", 0.375, 0.625, 0.2168], ["Si", 0.625, 0.375, 0.2168], ["Si", 0.875, 0.125, 0.2168], ["Si", 0.625, 0.875, 0.2168], ["Si", 0.875, 0.625, 0.2168], ["Si", 0.0, 0.25, 0.1734], ["Si", 0.25, 0.0, 0.1734], ["Si", 0.0, 0.75, 0.1734], ["Si", 0.25, 0.5, 0.1734], ["Si", 0.5, 0.25, 0.1734], ["Si", 0.75, 0.0, 0.1734], ["Si", 0.5, 0.75, 0.1734], ["Si", 0.75, 0.5, 0.1734], ["Si", 0.125, 0.125, 0.1301], ["Si", 0.375, 0.375, 0.1301], ["Si", 0.125, 0.625, 0.1301], ["Si", 0.375, 0.875, 0.1301], ["Si", 0.625, 0.125, 0.1301], ["Si", 0.875, 0.375, 0.1301], ["Si", 0.625, 0.625, 0.1301], ["Si", 0.875, 0.875, 0.1301], ["Si", 0.9901, 0.0099, 0.0869], ["Si", 0.2547, 0.2457, 0.0857], ["Si", 0.9986, 0.4991, 0.0862], ["Si", 0.2479, 0.7529, 0.0861], ["Si", 0.4962, 0.0031, 0.0846], ["Si", 0.7472, 0.2509, 0.0851], ["Si", 0.4917, 0.5064, 0.0857], ["Si", 0.7504, 0.748, 0.0878], ["Si", 0.1207, 0.3665, 0.0448], ["Si", 0.3755, 0.1254, 0.0359], ["Si", 0.119, 0.8841, 0.0475], ["Si", 0.3671, 0.633, 0.0385], ["Si", 0.6151, 0.375, 0.0442], ["Si", 0.8652, 0.1287, 0.0376], ["Si", 0.6216, 0.8692, 0.0454], ["Si", 0.8726, 0.6233, 0.0426], ["Si", 0.0209, 0.2304, 0.9966], ["Si", 0.2182, 0.0144, 0.9993], ["Si", 0.9762, 0.7816, 0.0057], ["Si", 0.2562, 0.4766, 0.0024], ["Si", 0.478, 0.2851, 0.9937], ["Si", 0.756, 0.9703, 0.9996], ["Si", 0.5242, 0.7333, 0.9972], ["Si", 0.7201, 0.5163, 0.0031], ["O", 0.5231, 0.0049, 0.4839], ["O", 0.5266, 0.2876, 0.9435], ["O", 0.6631, 0.2772, 0.6587], ["Al", 0.2583, 0.9989, 0.818], ["Al", 0.4535, 0.027, 0.5968], ["O", 0.2618, 0.3033, 0.7836], ["Ga", 0.0853, 0.6078, 0.9362], ["O", 0.5038, 0.412, 0.7882], ["O", 0.9358, 0.5571, 0.9098], ["O", 0.7669, 0.0656, 0.6583], ["Al", 0.2259, 0.3672, 0.6671], ["Ga", 0.8834, 0.3517, 0.7724], ["Al", 0.8977, 0.7505, 0.8044], ["O", 0.5181, 0.7942, 0.5295], ["Ga", 0.7989, 0.3341, 0.5389], ["O", 0.8076, 0.6512, 0.8327], ["Al", 0.5277, 0.5421, 0.7525], ["O", 0.8692, 0.7252, 0.7484], ["O", 0.1339, 0.078, 0.7921], ["O", 0.1806, 0.681, 0.8925], ["O", 0.0581, 0.1131, 0.6373], ["O", 0.167, 0.156, 0.5658], ["O", 0.3604, 0.1092, 0.8363], ["O", 0.7738, 0.5129, 0.6434], ["Ga", 0.3216, 0.6228, 0.8704], ["O", 0.6577, 0.1081, 0.5662], ["O", 0.8444, 0.3228, 0.7134], ["O", 0.5787, 0.7015, 0.7645], ["O", 0.0545, 0.7084, 0.8162], ["O", 0.87, 0.3615, 0.4461], ["O", 0.3979, 0.4411, 0.5937], ["O", 0.6869, 0.9871, 0.9542], ["O", 0.0704, 0.8827, 0.7412], ["O", 0.0732, 0.9509, 0.4831], ["O", 0.3743, 0.5702, 0.7452], ["O", 0.8685, 0.8745, 0.9894], ["Al", 0.6089, 0.6667, 0.5105], ["O", 0.3695, 0.2942, 0.6857], ["Al", 0.26, 0.7996, 0.5922], ["O", 0.5057, 0.7973, 0.9508], ["O", 0.2938, 0.1448, 0.9185], ["O", 0.2568, 0.5366, 0.8227], ["Ga", 0.4782, 0.8068, 0.7983], ["O", 0.6716, 0.9254, 0.7247], ["O", 0.3742, 0.3519, 0.8648], ["O", 0.4644, 0.1882, 0.6102], ["O", 0.6394, 0.4939, 0.718], ["Al", 0.8024, 0.157, 0.7076], ["Al", 0.0553, 0.2402, 0.5985], ["O", 0.1262, 0.2581, 0.8561], ["Al", 0.5474, 0.049, 0.8486], ["O", 0.3676, 0.3862, 0.9871], ["O", 0.8909, 0.2497, 0.5839], ["O", 0.2127, 0.9249, 0.8662], ["O", 0.6146, 0.4576, 0.8778], ["Al", 0.2689, 0.6259, 0.7098], ["Al", 0.1094, 0.2638, 0.7991], ["O", 0.842, 0.4974, 0.5414], ["Al", 0.3198, 0.9902, 0.9126], ["O", 0.1471, 0.286, 0.7097], ["Ga", 0.3154, 0.2137, 0.7356], ["O", 0.5395, 0.5584, 0.4788], ["Al", 0.5723, 0.0445, 0.745], ["Al", 0.9064, 0.6197, 0.5092], ["O", 0.9486, 0.2158, 0.8029], ["O", 0.6863, 0.7214, 0.9028], ["Al", 0.0272, 0.7199, 0.5893], ["Al", 0.018, 0.7385, 0.7212], ["O", 0.2762, 0.7778, 0.6934], ["O", 0.3137, 0.952, 0.6161], ["O", 0.1892, 0.4993, 0.9562], ["Al", 0.5977, 0.2692, 0.7824], ["Ga", 0.0897, 0.1341, 0.6942], ["Al", 0.9964, 0.0066, 0.7718], ["Al", 0.4034, 0.897, 0.5072], ["Ga", 0.7066, 0.7621, 0.731], ["O", 0.396, 0.706, 0.6051], ["O", 0.009, 0.7279, 0.5323], ["O", 0.2349, 0.2118, 0.4791], ["O", 0.4649, 0.7017, 0.8463], ["Al", 0.648, 0.9402, 0.6659], ["O", 0.3627, 0.8608, 0.4545], ["O", 0.9866, 0.7151, 0.6684], ["Al", 0.8841, 0.4059, 0.9289], ["Al", 0.8364, 0.6758, 0.8867], ["O", 0.8488, 0.3259, 0.8793], ["O", 0.618, 0.6172, 0.9871], ["O", 0.8853, 0.8591, 0.4469], ["Al", 0.7276, 0.4103, 0.6838], ["Ga", 0.8349, 0.6757, 0.6514], ["O", 0.5642, 0.9065, 0.6144], ["O", 0.1761, 0.6491, 0.5954], ["Al", 0.7486, 0.5353, 0.5867], ["O", 0.0434, 0.7454, 0.9614], ["O", 0.9472, 0.0919, 0.7251], ["Ga", 0.5042, 0.2095, 0.6668], ["O", 0.3837, 0.3844, 0.4492], ["Al", 0.6063, 0.8915, 0.9187], ["O", 0.897, 0.9198, 0.8064], ["Al", 0.4777, 0.3969, 0.9071], ["Ga", 0.308, 0.1729, 0.5279], ["Al", 0.5698, 0.6221, 0.8862], ["O", 0.1144, 0.1175, 0.9847], ["O", 0.0353, 0.4261, 0.7885], ["O", 0.1247, 0.6239, 0.7396], ["O", 0.7375, 0.2471, 0.4951], ["O", 0.4659, 0.2556, 0.5278], ["Ga", 0.5975, 0.1453, 0.5104], ["O", 0.1772, 0.7091, 0.465], ["Ga", 0.7456, 0.1725, 0.6101], ["Al", 0.5, 0.331, 0.5766], ["O", 0.4314, 0.5566, 0.909], ["Al", 0.1281, 0.8096, 0.504], ["O", 0.687, 0.9606, 0.8686], ["O", 0.4727, 0.9657, 0.8917], ["O", 0.2641, 0.8331, 0.5359], ["O", 0.7637, 0.4486, 0.9596], ["Al", 0.9659, 0.2165, 0.8637], ["O", 0.6321, 0.1472, 0.4424], ["O", 0.6931, 0.1599, 0.7493], ["O", 0.268, 0.525, 0.6657], ["O", 0.6357, 0.6405, 0.5685], ["O", 0.527, 0.0502, 0.6865], ["O", 0.3916, 0.0299, 0.5445], ["O", 0.473, 0.1781, 0.7564], ["O", 0.5451, 0.9656, 0.797], ["O", 0.9368, 0.0726, 0.8789], ["Al", 0.356, 0.409, 0.8109], ["O", 0.7056, 0.7705, 0.6701], ["O", 0.3188, 0.8799, 0.7833], ["O", 0.134, 0.3555, 0.6227], ["O", 0.6091, 0.207, 0.838], ["Al", 0.8467, 0.9567, 0.8626], ["O", 0.734, 0.3674, 0.7981], ["O", 0.9829, 0.3014, 0.9521], ["Al", 0.309, 0.5625, 0.6111], ["Al", 0.7045, 0.3409, 0.8533], ["O", 0.9259, 0.8169, 0.8815], ["O", 0.2412, 0.0644, 0.7129], ["Ga", 0.1626, 0.0188, 0.6021], ["O", 0.9968, 0.5399, 0.475], ["O", 0.8708, 0.6721, 0.5948], ["Al", 0.2824, 0.2173, 0.8718], ["Ga", 0.0929, 0.8058, 0.8683], ["O", 0.0989, 0.8649, 0.5989], ["O", 0.2658, 0.9304, 0.9598], ["Al", 0.5363, 0.7625, 0.5857], ["Al", 0.1174, 0.5695, 0.7933], ["O", 0.6623, 0.3809, 0.5758], ["Ga", 0.2423, 0.8994, 0.7289], ["O", 0.7609, 0.6916, 0.486]]}, "definitions": "The barrier for holes is the channel's valence edge less the insulator's, and that for electrons is the insulator's conduction edge less the channel's. By our own rule, the glass's valence edge passes over one filled level for every 20 anions, which in oxides usually puts it 0.2 to 0.7 eV under the highest, and with nitrogen can put it further. Its conduction edge passes over up to as many empty levels that are spread over fewer than ten atoms.", "run_times": ["r²SCAN and HSE06 on the channel's crystal in our DFT code (8 atoms): 26 s on 16 vCPUs (Intel Xeon).", "melt, quench and vibrations of the glass with PET-MAD, 6 runs (125 atoms): 1,809 to 3,033 s each on 4 vCPUs (AMD EPYC, Intel Xeon).", "r²SCAN relaxation of the glass in our DFT code, 6 runs (125 atoms): 130 to 569 s each on 16 vCPUs (AMD EPYC).", "levels of the glass in our DFT code, once with HSE06 and twice with dielectric-dependent PBE0, 6 runs (125 atoms): 205 to 572 s each on 16 vCPUs (AMD EPYC, Intel Xeon).", "melt and quench of the insulator on the channel with PET-MAD, 10 runs (239 atoms): 629 to 1,143 s each on 16 vCPUs (AMD EPYC, Intel Xeon).", "r²SCAN relaxation of the stack in our DFT code, 10 runs (239 atoms): 97 to 229 s each on 16 vCPUs (Intel Xeon)."]}